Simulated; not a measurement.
{"formula": "NaYRuH6", "space_group": "F-43m", "property": "point defect", "of": {"defect": "interstitial Ru"}, "method": {"name": "DD-RSH-CAM supercell at one k-point, with the atoms held where r²SCAN left them after a search in PBEsol, and corrected for its size", "program": "VASP 6.6.1, with our DFT code for the band gap and the permittivities, and pydefect 0.10.1 for the correction"}, "notes": ["Where Ru has a partly filled d or f shell, its levels are less sure, since its structures and spins come from semilocal functionals, and a hybrid too can misplace such a shell.", "Each charge's spin was chosen at a k-point that splits degenerate levels, and in PBEsol unless another came close there, so a higher one may be the true one. Only its likeliest places were calculated, so a lower one may have been missed. Only the nearest neighbours are listed, so longer bonds may be left out.", "The remaining notes are on the crystal's structure and ground state.", "The gap in r²SCAN is typically 20 to 30% too narrow, by our tests."], "caution": "Some of these results are doubtful; see the notes after them.", "values": {"host_band_gap_eV": 5.07, "stable_charges": null, "transition_levels": [{"charges": "+4/+2", "above_valence_band_eV": null, "below_conduction_band_eV": null}, {"charges": "+2/+1", "above_valence_band_eV": 3.31, "below_conduction_band_eV": 1.76}, {"charges": "+1/0", "above_valence_band_eV": 3.71, "below_conduction_band_eV": 1.36}, {"charges": "0/-1", "above_valence_band_eV": 5.03, "below_conduction_band_eV": 0.04}]}, "structure": {"cell": {"a": 6.994}, "sites": [["Na", "4a", 0, 0, 0], ["Y", "4b", 0.5, 0.5, 0.5], ["Ru", "4c", 0.25, 0.25, 0.25], ["H", "24g", 0.0075, 0.25, 0.25]], "relaxed_in": "r²SCAN", "starting_structure": "a calculated one, made by putting other elements into a structure from the Materials Project or the Crystallography Open Database and relaxing it with the learned potential PET-OMat"}, "ground_state": {"method": "r²SCAN", "program": "our DFT code", "energy_above_hull_meV_per_atom": 0, "magnetic_order": "none"}, "notes_on_the_results": {"notes": ["Charges from +4 to −4 were calculated, in a supercell of 72 atoms whose images lie 9.9 Å apart. There, at one mean-value k-point, away from Γ, VASP relaxed 21 defect structures with PBEsol, and then, with r²SCAN, the best at each charge that the defect held. A relaxation stops, often at its first step in the second functional, once it is predicted to gain under 4 meV more in the first or 8 meV in the second, and that gain is counted. One that runs out of steps may have up to 50 meV left. The size correction (after Kumagai and Oba) uses a static permittivity of 11.8.", "VASP then ran DD-RSH-CAM on nine of the defect's structures and on the perfect cell, with the atoms held. Those are the states that were stable in r²SCAN or might become so, with any other spin that lay lowest in PBEsol but that neither of the two could hold, and the hybrid hasn't tested any other charge. The valence-band top is the perfect cell's highest level, moved by r²SCAN's step from its k-point to the true top, and the gap of 5.1 eV is DD-RSH-CAM's by our DFT code. DD-RSH-CAM's share of exact exchange falls from 100% at short range to 20% at long range, which is the inverse of the crystal's electronic permittivity, and is half way between at 0.4 Å. Where a band edge is made of d levels whose shell isn't full, DD-RSH-CAM's gap can be far too wide: by 1 to 3 eV in the monoxides from MnO to NiO (Liu et al., 2020, J. Phys.: Condens. Matter 32, 015502). In our tests it is 0.7 eV too wide in TiO₂, whose shell is empty, and in LiCoO₂, whose cobalt has no moment, it is 6.5 eV where HSE06 gives 4.2.", "The study in r²SCAN has these doubts. At a charge of +3, but for the move of the valence-band top to HSE06's, holes are bound hardly more deeply than in the perfect crystal, if at all, and may lie on the host. So that charge isn't counted. Whether a charge more positive than +2 is stable isn't known, since that turns on an energy that this method can't give. The hybrid ran only on its structures, so a level beside a charge of +3 isn't settled here either.", "As the Fermi level rises through the gap, the defect's charge seems to go from +4 to +2, then +1, then 0, then −1. (+4/+2) isn't settled, and came out 0.45 eV above the valence-band top and 4.63 eV below the conduction-band bottom. It takes more than one electron at once (negative U), and there the charge +3 lies 0.36 eV higher. (+2/+1) lies 3.31 eV above the valence-band top and 1.76 eV below the conduction-band bottom. (+1/0) lies 3.71 eV above the valence-band top and 1.36 eV below the conduction-band bottom. (0/−1) lies 5.03 eV above the valence-band top and 0.04 eV below the conduction-band bottom.", "Counting from the valence-band top, the study from r²SCAN's energies, in HSE06's gap of 3.9 eV, has (+3/+2) at 0.27 eV; (+2/+1) at 2.50 eV; (+1/0) at 2.87 eV; (0/−1) at 3.80 eV. That puts (+3/+2) 3.68 eV, (+2/+1) 1.44 eV, (+1/0) 1.08 eV and (0/−1) 0.15 eV below HSE06's conduction-band bottom. Not all of that study's levels are settled.", "At a charge of +2, it has 6 H at 1.72 Å. At a charge of +1, with one unpaired electron and 58% of the atoms' spin on one Ru, it has 6 H at 1.72 to 1.76 Å. At a charge of 0, with two unpaired electrons and 60% of the atoms' spin on one Ru, it has 6 H at 1.77 Å. At a charge of +4, with two unpaired electrons and 92% of the atoms' spin on two Ru, it has 6 H at 1.71 Å. At a charge of −1, with one unpaired electron and 61% of the atoms' spin on one Ru, it has 6 H at 1.76 to 1.79 Å.", "At a charge of +4, DD-RSH-CAM leaves a force of 1.4 eV/Å, net of any in the perfect cell, on an atom, so that state might gain up to some tenths of an eV by relaxing.", "In r²SCAN another spin lay about as low at a charge of −1. The hybrid may not have been run with that spin, so such a charge may be more stable than it seems here.", "The level (0/−1) lies so near the conduction-band bottom that the charge −1 may not be stable."], "on_the_method": {"known_error": "This sort of defect wasn't checked systematically, but donors' levels deeper than 0.1 eV were 0.4 eV from measured ones on average, and anion vacancies' 0.2 eV."}}, "run_times": {"this_property": ["Our DFT code, r²SCAN DFPT permittivity and Born charges with their ground state (9 atoms, 6×6×6 k-mesh, further k-points of its own for the field's response): 5 s on 4 vCPUs (AMD EPYC).", "Our DFT code, RPA@r²SCAN dielectric matrix at one q-point with its ground state (9 atoms, 2×2×2 k-mesh, 768 empty bands, 150 eV screening cutoff): 12 s on 4 vCPUs (Intel Xeon).", "Our DFT code, DD-RSH-CAM single point (9 atoms, 5×5×5 k-mesh): 11 s on 16 vCPUs (Intel Xeon).", "Our DFT code, DD-RSH-CAM's screened stand-in single point with band energies (9 atoms, 5×5×5 k-mesh, bands at 3 k-points): 27 s on 16 vCPUs (Intel Xeon).", "Our DFT code, r²SCAN single point (9 atoms, 5×5×5 k-mesh): 5 s on 4 vCPUs (Intel Xeon).", "Our DFT code, HSE06 single point with band energies (9 atoms, 5×5×5 k-mesh, bands at 3 k-points): 11 s on 16 vCPUs (Intel Xeon).", "Our DFT code, r²SCAN single point with band energies (9 atoms, 6×6×6 k-mesh, bands at 4 k-points): 8 s on 4 vCPUs (Intel Xeon).", "Our DFT code, r²SCAN DFPT Γ-point phonons, permittivity and Born charges with their ground state (9 atoms, 6×6×6 k-mesh, further k-points of its own for the field's response): 20 s on 16 vCPUs (Intel Xeon).", "pydefect, finite-size charge corrections, 36 runs: 1 to 3 s each on 4 vCPUs (AMD EPYC), summing to 72 s.", "Its runs, timed or not, include those on the perfect crystal, and the semilocal search for the defect's structures."]}}